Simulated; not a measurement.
{"formula": "Ca3Ge2P4", "space_group": "P2_1/c", "property": "band gap under pressure", "method": {"name": "r²SCAN, from cells of slightly less and more volume with the shape and atoms relaxed, at 0 K", "program": "dft", "known_error": "In our tests of r²SCAN on nine mostly stiff crystals without moments, the gap's dE/d ln V was on average 1.0 eV from the measured one and its dE/dP 7 meV per GPa, though a soft crystal's error per GPa can be many times that."}, "structure": {"cell": {"a": 7.127, "b": 17.474, "c": 7.056, "beta": 111.73}, "sites": [["Ca", "4e", 0.2157, 0.1831, 0.0117], ["Ca", "4e", 0.2571, 0.0607, 0.5115], ["Ca", "4e", 0.2622, 0.5596, 0.5043], ["Ge", "4e", 0.2092, 0.6259, 0.0303], ["Ge", "4e", 0.3187, 0.742, 0.9158], ["P", "4e", 0.0049, 0.5592, 0.7502], ["P", "4e", 0.0367, 0.6852, 0.224], ["P", "4e", 0.4905, 0.1974, 0.7731], ["P", "4e", 0.4998, 0.5661, 0.2448]], "relaxed_in": "r²SCAN", "starting_structure": "a measured one from the Crystallography Open Database"}, "values": {"gap_slope_with_pressure_meV_per_GPa": -40.0, "gap_slope_with_log_volume_eV": 2.32, "least_direct_gap_slope_with_log_volume_eV": 2.33, "hydrostatic_bulk_modulus_GPa": 57.9}, "ground_state": {"method": "r²SCAN", "program": "dft", "energy_above_hull_meV_per_atom": 0, "band_gap_eV": 1.0, "magnetic_order": "none"}, "notes_on_the_results": {"notes": ["With 2% less and more volume (steps of 0.02 in ln V), and the shape and atoms relaxed, the pressure changes by +1.21 and −1.11 GPa, which is a bulk modulus of 57.9 GPa. Each 1% of volume changes a by 0.36%, b by 0.35% and c by 0.29%, and the angles too.", "The r²SCAN gap changes by −47 meV when squeezed and by +46 meV when stretched, so dE/d ln V is 2.32 eV and dE/dP is −40.0 meV per GPa.", "The least direct gap changes by −47 meV when squeezed and by +46 meV when stretched, so its dE/d ln V is 2.33 eV and its dE/dP is −40.2 meV per GPa.", "The remaining notes are on the crystal's structure and ground state.", "At its size, the gap in r²SCAN is typically 20 to 40% too narrow, by our tests, and can be under half the real one."]}, "run_times": {"this_property": ["r²SCAN relaxation in a fixed cell, 7 runs (36 atoms, 60 k-points): from 39 s (1 step) to 86 s (5 steps) on 16 vCPUs (AMD EPYC), summing to 7.3 min.", "r²SCAN single point with band energies, 3 runs (36 atoms, bands at 41 k-points): from 34 s (30 k-points) to 44 s (12 k-points) on 16 vCPUs (AMD EPYC), summing to 1.9 min.", "Together these used 2.5 vCPU-hours."]}}